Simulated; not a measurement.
{"fragment": "WCl6", "formula": "WCl6", "covered_by": "H*, 9 in the cell, or 7.2 a nm²", "face": "tetragonal WSi₂(112)", "about": "Part of a network of reactions for the thermal atomic layer deposition of WSi2 on itself. The slab was cut from the crystal at rev-vdW-DF2's lattice (a = 3.226, c = 7.858 Å), and is 8.4 Å thick, with its lowest 57% of atoms held and Si outermost. In rev-vdW-DF2 it had the lowest surface energy of 19 endings of 9 low-index faces that aren't polar, each in its smallest cell, at chemical potentials midway between those of the film's equilibria with its two neighbouring solids. In rev-vdW-DF2's tests of this slab with Cl, CO and an adatom, a finer k-mesh than the energies' moved an energy of adsorption by up to 0.005 eV (0.3%), a wider cell (where the site was the same) by 0.04 eV (2.4%), and more held layers by 0.09 eV (5.5%), where the percentages are of those energies' mean size. Its outer atoms shift off their symmetric places, in patterns that lie within 0.02 eV a cell of one another. The film is taken to be this form of the crystal, though it may grow in another, or be amorphous.", "method": "Plane-wave PAW DFT in our DFT code. rev-vdW-DF2 made the structures and vibrations, from starts that learned potentials proposed, and r²SCAN+rVV10, optB88-vdW and RPBE are single points on those structures. optB88-vdW is close kin to rev-vdW-DF2, so their agreement shows little. RPBE has no dispersion, so it binds large fragments too weakly, to the slab and to each other. A star marks what is adsorbed. Energies are electronic, with no zero-point energy unless they say so. PET-MAD ran with D3 dispersion. The slab is W24Si60, with its lowest 48 atoms held, in a cell of 1.24 nm² by 27.5 Å, with a dipole correction. Its k-mesh is 2×2 shifted for structures and 3×3 for energies, which are extrapolated from a Gaussian smearing of 0.2 eV. Each energy had a search for lower electronic states. rev-vdW-DF2's also tested for a magnet, and the other methods have spin only where it found one. In a bond or a structure the slab's atoms are marked (s) and the layer's (l), and z is from the slab's highest atom under the layer alone. Atoms count as bonded within 1.22 times the sum of their covalent radii plus 0.1 Å, and hollows of different stacking aren't told apart. Wavenumbers are with the slab held still, so by the reduced mass the stretch of a bond to one of its atoms is too low, by up to about half where that atom is much the lighter. The layer is held still too, so the stretch of a heavy atom's bond to one of its light atoms can be several times too low. The layer's copies are spectators, and whatever the equation names is added to them. Every structure has that same count, which stay whole on the slab but are arranged anew, and its energy is taken against the layer alone, as its own search arranged it, which needn't be the lowest way. What is added can squeeze the spectators into the rest of a small cell, which can cost more than on a wide face at this coverage. Only a metal atom that is added, bare or in a complex, may bond to spectators, and not if one of its ligands is their like. Any other bond to one counts as another species, and so as another step. Whether such a layer would form, or last at a process's temperature, isn't tested here.", "the_layer_alone_in_rev-vdW-DF2": {"copies_by_their_bonds": {"H to 1 Si": 6, "H to 1 W": 3}}, "known_errors": ["Against 9 binding energies of H, O and small molecules on Ru, Rh and Ir, derived from measurements, the mean absolute error was 0.33 eV (29% of the mean size) in rev-vdW-DF2, 0.49 (43%) in r²SCAN+rVV10, 0.33 (29%) in optB88-vdW and 0.29 (25%) in RPBE. In rev-vdW-DF2, all of them were too strong. RPBE's error is mostly that of NH₃ and two alkanes, which it binds too weakly or not at all. In rev-vdW-DF2, 7 differences between them of over 0.2 eV (0.61 on average) were 25% off, and 100% had the right sign. So rev-vdW-DF2 missed our pass mark (0.2 eV and 25%, with differences under 50% off and 85% right in sign). Trends between faces are barely tested. No measured case had a halogen, a precursor or a large ligand, or was on Mo or a compound.", "In all 26 whole reactions that were checked against tabulated enthalpies (of metal halides, carbonyls and RuO₄), all four methods put the way from the gaseous precursor to the film too far uphill, by a mean 1.6 to 1.9 eV a molecule (47% to 57% of the mean size). Their spread doesn't show this error, and how it's shared among the steps is unknown.", "That check is of clean faces. Among spectators only two values were checked, water's binding among O on Ru and CO's barrier to burning among O on Rh (with 0.44 of a layer, against the measured 0.5), and the mean absolute error was 0.18 eV (20% of the mean size) in rev-vdW-DF2, 0.33 (37%) in r²SCAN+rVV10, 0.18 (21%) in optB88-vdW and 0.27 (30%) in RPBE. These are too few for a pass.", "A lower arrangement may exist. A fragment that is no step's reactant has seldom had such a start.", "Of 161 random states and tops on covered faces, a search twice as long from another seed found one lower by over 0.1 eV for 29 (18%), by 1.12 eV at most, and only a higher one for 25. It found one for 1 of the 2 that had none.", "In 14 random cases with no spin in the narrower cells, VASP's r²SCAN+rVV10 gave the saddles' heights over their two ends within 0.008 eV of this program's on average (1.0% of their mean size), and 0.04 eV at worst."], "search": "The learned potential PET-MAD relaxed 56 starts, and then 32 changes to the lowest. The starts brought the free molecule down onto the layer or into a hole in it, or took its poses from the clean face, so a lower form may lie behind a barrier. Another learned potential relaxed the lowest again. DFT relaxed 6 of the proposed structures.", "reaction": "WCl6(g) → WCl6*", "its_energy_eV": {"covered": {"rev-vdW-DF2": -1.91, "r²SCAN+rVV10": -2.47, "optB88-vdW": -1.97, "RPBE": -0.67, "range": "1.80 eV, 103% of their mean size (0.56 eV without RPBE)", "signs": "agree"}, "clean": {"rev-vdW-DF2": -2.27, "r²SCAN+rVV10": -2.83, "optB88-vdW": -2.41, "RPBE": -1.3}}, "rise_from_the_clean_face_eV": {"rev-vdW-DF2": 0.35, "r²SCAN+rVV10": 0.36, "optB88-vdW": 0.45, "RPBE": 0.63, "range": "0.28 eV, 63% of their mean size (0.10 eV without RPBE)", "signs": "agree"}, "in_rev-vdW-DF2": {"bonded": "Cl to 1 Si (×2)", "bonded_on_the_clean_face": "Cl to 1 Si (×2)", "bonds_to_the_slab_Å": {"Cl5–Si(s)": [2.16], "Cl7–Si(s)": [2.17]}, "own_bonds_Å": {"W1–Cl2": 2.29, "W1–Cl3": 2.27, "W1–Cl4": 2.27, "W1–Cl5": 2.77, "W1–Cl6": 2.29, "W1–Cl7": 2.74}, "bader_charge_e": -1.27, "bader_charges_e": {"W1": 1.93, "Cl2": -0.48, "Cl3": -0.43, "Cl4": -0.43, "Cl5": -0.69, "Cl6": -0.48, "Cl7": -0.69}, "work_function_eV": {"the_layer_alone": 4.82, "with_it": 5.38}, "moment_of_the_cell_μB": 1.66, "to_the_nearest_spectators_Å": ["Cl5–H(l) 2.96", "W1–H(l) 3.04", "Cl2–H(l) 3.24"], "structure_Å": "W1 0.00 0.00 3.49; Cl2 1.52 -1.52 2.70; Cl3 1.16 1.10 5.10; Cl4 -1.10 -1.18 5.09; Cl5 -1.70 -1.65 2.05; Cl6 -1.57 1.54 2.84; Cl7 1.61 1.70 2.07; Si(s) -1.45 -1.69 -0.10; Si(s) 1.76 1.58 -0.09; H(l) -3.48 -3.37 0.44; H(l) -0.21 -0.12 0.46; H(l) 2.93 -3.37 0.44"}, "doubts": ["Some of these results are doubtful; see the notes after them."], "notes_on_the_results": {"doubts": ["In WCl6* one W–Cl bond is 2.77 Å, against another's 2.27, so that ligand has nearly left.", "In rev-vdW-DF2 1 of 5 starts of WCl6* on the clean face didn't stay as they were. The lowest of those became WCl5* + Cl*, 0.02 eV above the given state, which may be short-lived."]}, "run_times": ["a search for a fragment's layers with the learned potential PET-MAD (113 atoms): 2,451 s on 16 vCPUs (AMD EPYC).", "anneals by molecular dynamics, and relaxations with a learned potential, and not DFT (93 atoms): 118 s on one shared H100.", "relaxations with a learned potential, and not DFT, 2 runs (93 to 100 atoms): 1 to 2 s each on one shared H100.", "rev-vdW-DF2 relaxation of a slab in our DFT code, 11 runs (93 to 100 atoms): 58 to 1,039 s each on 16 vCPUs (AMD EPYC, Intel Xeon).", "rev-vdW-DF2 single point on a slab in our DFT code, with a search for lower electronic states, 4 runs (93 to 100 atoms): 25 to 253 s each on 16 vCPUs (AMD EPYC).", "a search for a fragment's poses with the learned potential PET-MAD (91 atoms): 1,088 s on 16 vCPUs (AMD EPYC).", "a search for a fragment's poses among spectators with the learned potential PET-MAD (100 atoms): 381 s on 16 vCPUs (AMD EPYC).", "r²SCAN+rVV10 single point on a slab in our DFT code, with a search for lower electronic states, 2 runs (93 to 100 atoms): 112 to 1,644 s each on 16 vCPUs (AMD EPYC, Intel Xeon).", "optB88-vdW single point on a slab in our DFT code, with a search for lower electronic states, 2 runs (93 to 100 atoms): 31 to 229 s each on 16 vCPUs (AMD EPYC).", "RPBE single point on a slab in our DFT code, with a search for lower electronic states, 2 runs (93 to 100 atoms): 34 to 260 s each on 16 vCPUs (AMD EPYC).", "rev-vdW-DF2 force constants of an adsorbate by finite differences in our DFT code, 2 runs (100 atoms): 395 to 557 s each on 16 vCPUs (AMD EPYC, Intel Xeon)."]}